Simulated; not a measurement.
{"formula": "BaBeCl4", "space_group": "P2_1/m", "property": "relaxed structure and formation energy", "method": {"name": "r²SCAN+rVV10", "program": "dft"}, "notes": ["A learned potential took the relaxation's first steps, and DFT finished it. No distortion of lower symmetry was looked for, except any that an order of spins or orbitals brings, so the crystal may be unstable against one.", "The hull is built from a list of measured and predicted phases of these elements, in the same method. Most of those were relaxed by a learned potential and then loosely by DFT, which in a few left the potential's cell as it was.", "A label such as Cl1 counts that element's sites, in the structure's order.", "The formation energy is relative to bcc Ba, hcp Be and Cl₂ molecules.", "The gap of a halide in r²SCAN+rVV10 is typically 25 to 35% too narrow, by our tests."], "structure": {"cell": {"a": 5.92, "b": 9.275, "c": 6.078, "beta": 98.77}, "sites": [["Ba", "2e", 0.1189, 0.25, 0.1632], ["Be", "2e", 0.6061, 0.25, 0.6718], ["Cl", "2e", 0.2658, 0.25, 0.6822], ["Cl", "2e", 0.6504, 0.25, 0.3498], ["Cl", "4f", 0.2472, 0.5743, 0.165]], "relaxed_in": "r²SCAN+rVV10", "before_relaxation": {"source": "a calculated one from the Alexandria database", "space_group": "P2_1/m", "cell": {"a": 6.092, "b": 9.56, "c": 6.137, "beta": 99}, "sites": [["Ba", "2e", 0.1391, 0.25, 0.1538], ["Be", "2e", 0.6341, 0.25, 0.6555], ["Cl", "2e", 0.3051, 0.25, 0.6764], ["Cl", "2e", 0.6651, 0.25, 0.3317], ["Cl", "4f", 0.2137, 0.5792, 0.1877]]}}, "values": {"formation_energy_eV_per_atom": -2.361, "energy_above_hull_meV_per_atom": 21, "cohesive_energy_eV_per_atom": 4.25, "band_gap_eV": 6.38, "gap_is_direct": false, "least_direct_gap_eV": 6.51, "density_g_per_cm3": 2.9, "volume_Å3_per_atom": 27.49, "magnetic_order": "none", "dimensions_of_bonding": 3, "is_polar": false, "nearest_neighbours_Å": {"Be–Cl": 2.01, "Ba–Cl": 3.1}, "neighbours": {"Ba": "8 Cl at 3.10 to 3.18 Å", "Be": "4 Cl (1 at 2.01 and 3 at 2.03 Å) [BeCl₄ tetrahedron]", "Cl1": "1 Be at 2.03 Å and 2 Ba at 3.14 and 3.18 Å", "Cl2": "1 Be at 2.01 Å and 2 Ba at 3.15 and 3.18 Å", "Cl3": "1 Be at 2.03 Å and 2 Ba at 3.10 and 3.16 Å"}, "shortest_distances_of_other_pairs_Å": {"Ba–Be": 3.89}, "lowest_mixture_of_other_formulas": [{"formula": "BaCl2", "space_group": "Pnma", "share_of_atoms": 0.5, "formation_energy_eV_per_atom": -3.03, "structure_is_from": "the Materials Project"}, {"formula": "BeCl2", "space_group": "I4_1/acd", "share_of_atoms": 0.5, "formation_energy_eV_per_atom": -1.707, "structure_is_from": "the Materials Project"}], "energy_above_that_mixture_meV_per_atom": 8}, "notes_on_the_results": {"notes": ["Through its 8 Cl, Ba shares edges with 2 Ba and 2 Be, and corners with 4 Ba and 4 Be. Through its 4 Cl, Be shares edges with 2 Ba, and corners with 4 Ba.", "The crystal lies 21 meV per atom above another structure of this formula, one built by analogy with a form of SrBeF₄, in space group P2_1/c. That structure has a formation energy of −2.382 eV per atom and 25.2 Å³ per atom, and is listed with 24 atoms in its primitive cell. On its own mesh of k-points, that structure's gap is 6.3 eV in r²SCAN+rVV10.", "No moments survive from a start with parallel spins.", "The band gap is indirect, from the zone-boundary point k = (0.5, 0, −0.5) to a point near k = (0.32, 0.11, −0.08). The least direct gap lies at a point near k = (0.39, 0.12, −0.1). Here k is in the reciprocal axes of the conventional cell."], "on_the_method": {"known_error": "On compounds with a large volume per atom in our tests, it missed measured formation enthalpies by 0.06 eV per atom and volumes by 1.7% on average. Its competing phases and elements may have used any of our builds. Put on one zero, their energies agreed within 0.13 meV per atom in nine of ten, but about one magnetic run in fifty ended in another state."}}, "run_times": {"relaxation_and_ground_state": ["The learned potential PET-MAD, first guess at the structure, which DFT may not use (12 atoms): 15 s on 4 vCPUs (Intel Xeon).", "r²SCAN+rVV10 single point (12 atoms, 36 k-points, spin-polarised): 17 s on 4 vCPUs (AMD EPYC).", "r²SCAN+rVV10 single point (12 atoms, 120 k-points): 6 s on 16 vCPUs (AMD EPYC).", "r²SCAN+rVV10 relaxation (12 atoms, 36 k-points, 7 steps): 11 s on 16 vCPUs (AMD EPYC).", "r²SCAN+rVV10 single point with band energies, 3 runs (12 atoms, 36 k-points): from 7 s (bands at 95 k-points) to 12 s (bands at 70 k-points) on 16 vCPUs (AMD EPYC), summing to 26 s.", "Together these used 14 vCPU-minutes."]}}